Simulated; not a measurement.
{"formula": "MgZnTeSe", "space_group": "R3m", "property": "Raman spectrum", "method": {"name": "harmonic modes at Γ, from force constants by displacements in r²SCAN+rVV10, and Born charges and Raman tensors by perturbation theory in r²SCAN, with Placzek's formula for a powder's areas at 532 nm and 300 K, off resonance", "program": "The DFT code, with our own scripts for the modes, their symmetries and their areas", "known_error": "In our tests on 40 insulators, half of 110 measured Raman lines were met within 1.4%, and nine in ten within 7%; the line of largest area was the one that is measured strongest in 8 of 10 crystals (whose spectra we took from memory), and no efficiency was set against a measured one."}, "notes": ["Strongest means of largest area. Widths aren't calculated, and a narrow line may stand taller.", "Only a few kinds of bond are examined in naming a mode's motion, so it may also stretch others.", "The values leave out spin–orbit coupling.", "The remaining notes are on the crystal's structure and ground state.", "The gap in r²SCAN+rVV10 is typically 20 to 30% too narrow, by our tests.", "With spin–orbit coupling a gap in r²SCAN+rVV10 is usually too narrow, so it needn't be nearer the real one than the gap without."], "caution": "Some of these results are doubtful; see the notes after them.", "values": {"lines_allowed_by_symmetry": 6, "strongest_line_cm-1": 146, "strongest_line_percent_of_area": 63, "strongest_line_efficiency_1e-9_per_cm_per_sr": 46, "total_efficiency_1e-9_per_cm_per_sr": 72, "lines": [{"frequency_cm-1": 50, "symmetry": "E", "area_percent_of_strongest": null, "kinetic_energy_and_motion": "Se 49%, Te 22%, Mg 16%"}, {"frequency_cm-1": 146, "symmetry": "A1", "area_percent_of_strongest": 100, "kinetic_energy_and_motion": "Te 50%, Se 29%, Zn 20%"}, {"frequency_cm-1": 179, "symmetry": "E", "area_percent_of_strongest": 19, "kinetic_energy_and_motion": "Zn 65%, Te 35%"}, {"frequency_cm-1": 202, "symmetry": "A1", "area_percent_of_strongest": 8, "kinetic_energy_and_motion": "Zn 56%, Se 44%; stretches Zn–Se"}, {"frequency_cm-1": 254, "symmetry": "A1", "area_percent_of_strongest": 13, "kinetic_energy_and_motion": "Mg 91%"}, {"frequency_cm-1": 276, "symmetry": "E", "area_percent_of_strongest": 18, "kinetic_energy_and_motion": "Mg 76%, Se 24%; stretches Mg–Se"}], "optical_modes_by_where_symmetry_allows_them": {"Raman and infrared": "3A1 + 3E"}, "mean_electronic_permittivity": 5.83}, "structure": {"cell": {"a": 4.263, "c": 20.817}, "sites": [["Mg", "3a", 0, 0, 0], ["Zn", "3a", 0, 0, 0.4881], ["Te", "3a", 0, 0, 0.8654], ["Se", "3a", 0, 0, 0.37]], "relaxed_in": "r²SCAN+rVV10", "starting_structure": "a calculated one, made by putting other elements into a structure from the Materials Project or the Crystallography Open Database and relaxing it with the learned potential PET-OMat"}, "ground_state": {"method": "r²SCAN+rVV10", "program": "dft", "energy_above_hull_meV_per_atom": 38, "magnetic_order": "none"}, "notes_on_the_results": {"notes": ["Its lines under 50 cm⁻¹ aren't counted among the strongest, in the shares or in the efficiencies. They lie close to the laser's own line, and their areas go nearly as the inverse square of an unsure frequency. As calculated, and in percent of the strongest line above 50 cm⁻¹, the area is 235 at 50 cm⁻¹.", "In the vibration at 146 cm⁻¹, with the largest move of an atom taken as 0.1 Å, the first-order changes of length include +0.04 Å for Mg–Se (2.58 Å long), −0.07 Å for Zn–Te (2.63 Å long) and +0.08 Å for Mg–Te (2.80 Å long).", "With a least direct gap of only 2.17 eV in r²SCAN+rVV10, the Raman strengths are rough, and in our test a gap of 1.2 eV gave ZnO the wrong strongest line. They grow fast as a gap narrows, so any error in the gap shows in them, and a laser of 2.33 eV that is near the real gap, or above it, gives other strengths, by resonance.", "Polar modes are given at their transverse frequencies, with only the Raman area that is scattered within about 15 cm⁻¹ of those. Their longitudinal and oblique waves scatter at other frequencies, up to 305 cm⁻¹, and are left out of the lines, the total and the shares.", "A separate calculation of its harmonic spectrum, by frozen waves, found no imaginary mode at its own wavevectors."]}, "run_times": {"this_property": ["r²SCAN+rVV10 finite-difference Γ-point phonons with their ground state (4 atoms, 196 k-points): 20 s on 16 vCPUs (AMD EPYC).", "r²SCAN DFPT permittivity and Born charges with their ground state (4 atoms, 196 k-points, further k-points of its own for the field's response): 57 s on 4 vCPUs (Intel Xeon Platinum 8488C).", "r²SCAN DFPT Raman tensors and χ⁽²⁾ with their ground state (4 atoms, 6×6×6 k-mesh, 12×12×12 k-mesh for the density and further k-points of its own for the field's response): 1.8 min on 16 vCPUs (AMD EPYC).", "Together these used 38 vCPU-minutes."]}}